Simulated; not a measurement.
{"formula": "Sr2PtCuGa4", "space_group": "Amm2", "property": "Bader charges", "method": {"name": "r²SCAN, with Bader's analysis of the density", "program": "our DFT code", "known_error": "In our tests on over 100 crystals, our DFT code's and VASP's mean charges of an element differed by 0.01 e in the median, and by about 0.3 e at most, in perchlorates, where our DFT code's match a calculation with all the electrons."}, "notes": ["Sites are numbered by element in the order of the structure's list, and are given only where an element's atoms differ by 0.05 e or more.", "A Bader charge is not an oxidation state: in a salt it's usually smaller, and in an alloy it also counts how the atoms share the space.", "Our own script averages the atoms' charges, and gives any maximum of the density on a bond between two like atoms of a non-metal or metalloid to those atoms.", "Electrons between the atoms, as in an electride, count as an atom's unless the density has a maximum there.", "The values leave out spin–orbit coupling."], "structure": {"cell": {"a": 7.177, "b": 4.146, "c": 11.438}, "sites": [["Sr", "2a", 0, 0, 0], ["Sr", "2b", 0.5, 0, 0.1059], ["Pt", "2a", 0, 0, 0.275], ["Cu", "2b", 0.5, 0, 0.8302], ["Ga", "4c", 0.1972, 0, 0.7247], ["Ga", "4c", 0.3157, 0, 0.3859]], "relaxed_in": "r²SCAN", "starting_structure": "a calculated one from the Open Quantum Materials Database"}, "values": {"mean_charges_e": {"Sr": 1.36, "Pt": -1.48, "Cu": -0.63, "Ga": -0.15}, "charges_of_unlike_sites_e": {"Ga1": -0.06, "Ga2": -0.24}, "mean_basin_volumes_Å3": {"Sr": 19.8, "Pt": 26.0, "Cu": 17.6, "Ga": 21.7}}, "ground_state": {"method": "r²SCAN", "program": "our DFT code", "energy_above_hull_meV_per_atom": 43, "magnetic_order": "none"}, "run_times": {"this_property": ["Our DFT code, r²SCAN single point with Bader charges (8 atoms, 540 k-points): 55 s on 4 vCPUs (AMD EPYC)."]}}